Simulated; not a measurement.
{"fragment": "CNH2", "formula": "CH2N", "face": "Ru(10-15)", "about": "Part of a network of reactions for the thermal atomic layer deposition of Ru on itself. The slab was cut from the crystal at rev-vdW-DF2's lattice (a = 2.711, c = 4.276 Å), and is 7.2 Å thick, with its lowest 50% of atoms held. It has narrow (0001) terraces, between steps of both close-packed sorts. In rev-vdW-DF2's tests of this slab with Cl, CO and an adatom, a finer k-mesh than the energies' moved an energy of adsorption by up to 0.01 eV (0.6%), a wider cell (where the site was the same) by 0.01 eV (0.6%), and more held layers by 0.13 eV (7.0%), where the percentages are of those energies' mean size.", "method": "Plane-wave PAW DFT. rev-vdW-DF2 made the structures and vibrations, from starts that learned potentials proposed, and r²SCAN+rVV10, optB88-vdW and RPBE are single points on those structures. optB88-vdW is close kin to rev-vdW-DF2, so their agreement shows little, and RPBE has no dispersion, so it binds large fragments too weakly. A star marks what is adsorbed. Each fragment is alone in its cell on a clean face, where a film that grows is crowded and rough. Energies are electronic, with no zero-point energy unless they say so. The slab is Ru80, with its lowest 40 atoms held, in a cell of 1.35 nm² by 22.5 Å, with a dipole correction. Its k-mesh is 2×2 shifted for structures and 3×3 for energies, which are extrapolated from a Gaussian smearing of 0.2 eV. Each energy had a search for lower electronic states. rev-vdW-DF2's also tested for a magnet, and the other methods have spin only where it found one. Free molecules and solids were relaxed in rev-vdW-DF2 too, in cells and meshes of their own, and each method has one cutoff for them and the slab. Atoms count as bonded within 1.22 times the sum of their covalent radii plus 0.1 Å, and hollows of different stacking aren't told apart. Wavenumbers are with the slab held still, so by the reduced mass the stretch of a bond to one of its atoms is too low, by up to about half where that atom is much the lighter.", "search": "The learned potential PET-MAD relaxed 40 starts, which were made by docking it at random sites. It then tried 16 changes to the lowest. Another learned potential relaxed 96 more starts. DFT relaxed 5 of the proposed structures.", "known_errors": ["Against 9 binding energies of H, O and small molecules on Ru, Rh and Ir, derived from measurements, the mean absolute error was 0.33 eV (29% of the mean size) in rev-vdW-DF2, 0.49 (43%) in r²SCAN+rVV10, 0.33 (29%) in optB88-vdW and 0.29 (25%) in RPBE. In rev-vdW-DF2, all of them were too strong. RPBE's error is mostly that of NH₃ and two alkanes, which it binds too weakly or not at all. In rev-vdW-DF2, 7 differences between them of over 0.2 eV (0.61 on average) were 25% off, and 100% had the right sign. So rev-vdW-DF2 missed our pass mark (0.2 eV and 25%, with differences under 50% off and 85% right in sign). Trends between faces are barely tested. No measured case had a halogen, a precursor or a large ligand, or was on Mo or a compound.", "A random 75 early fragments were searched again, about three times as hard and from another seed. In rev-vdW-DF2 that found a state over 0.1 eV lower (3% of a mean formation energy) in 6 of them, by at most 0.8 eV. The larger ones among them had had about 50 to 65 starts on PET-MAD, where later ones have 112."], "formation_energy_eV": {"reaction": "CH4(g) + NH3(g) → CNH2* + 2.5 H2(g)", "rev-vdW-DF2": 0.35, "r²SCAN+rVV10": 0.44, "optB88-vdW": 0.47, "RPBE": 1.29, "range": "0.94 eV, 147% of their mean size (0.12 eV without RPBE)", "signs": "agree"}, "in_rev-vdW-DF2": {"bonded": "C to 4 Ru; N to 1 Ru", "bonds_to_the_slab_Å": {"C1–Ru(s)": [2.13, 2.13, 2.2, 2.21], "N2–Ru(s)": [2.27]}, "own_bonds_Å": {"C1–N2": 1.46, "N2–H3": 1.03, "N2–H4": 1.03}, "bader_charge_e": -0.49, "bader_charges_e": {"C1": -0.26, "N2": -1.0, "H3": 0.38, "H4": 0.38}, "work_function_eV": {"clean": 4.87, "with_it": 4.54}, "d_band_centre_of_the_bonded_atoms_when_clean_eV": -1.45, "largest_move_of_a_slab_atom_Å": 0.09, "wavenumbers_cm-1": "203 262 341 404 423 581 854 993 1090 1532 3296 3390", "poses_and_their_eV_above_it_on_the_structures_mesh": [["C to 4 Ru; N to 1 Ru", 0.0], ["C to 3 Ru; N to 1 Ru", 0.14], ["C to 3 Ru; N to 1 Ru", 0.3], ["C to 3 Ru", 0.31]], "structure_Å": "C1 0.00 0.00 0.06; N2 -1.11 -0.12 0.99; H3 -1.27 0.71 1.57; H4 -1.09 -0.97 1.57; Ru(s) -0.29 -1.41 -1.51; Ru(s) -0.58 1.32 -1.51; Ru(s) 1.88 -1.13 -0.13; Ru(s) 1.60 1.51 -0.13; Ru(s) -2.64 -0.28 -0.68"}, "run_times": ["a search for a fragment's poses with the learned potential PET-MAD (84 atoms): 218 s on 16 vCPUs (AMD EPYC).", "relaxations with a learned potential, and not DFT (84 atoms): 14 s on one shared H100.", "rev-vdW-DF2 relaxation of a slab, 6 runs (80 to 84 atoms): 45 to 276 s each on 16 vCPUs (AMD EPYC, Intel Xeon).", "rev-vdW-DF2 single point on a slab, with a search for lower electronic states, 3 runs (80 to 84 atoms): 29 to 873 s each on 16 vCPUs (AMD EPYC, Intel Xeon).", "r²SCAN+rVV10 single point on a slab, with a search for lower electronic states, 2 runs (80 to 84 atoms): 156 to 298 s each on 16 vCPUs (AMD EPYC).", "optB88-vdW single point on a slab, with a search for lower electronic states, 2 runs (80 to 84 atoms): 54 to 130 s each on 16 vCPUs (AMD EPYC, Intel Xeon).", "RPBE single point on a slab, with a search for lower electronic states, 2 runs (80 to 84 atoms): 37 to 48 s each on 16 vCPUs (AMD EPYC).", "rev-vdW-DF2 force constants of an adsorbate by finite differences in the DFT code (84 atoms): 433 s on 16 vCPUs (AMD EPYC)."]}